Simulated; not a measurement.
{"formula": "MgZnTe2", "space_group": "I-42d", "property": "point defect", "of": {"defect": "Te vacancy"}, "method": {"name": "r²SCAN+rVV10 supercell at one k-point, searched from several starting structures in PBEsol, corrected for its size, and set against HSE06's band edges", "program": "VASP 6.6.1, with our DFT code for the band edges and the permittivity, and pydefect 0.10.1 for the correction", "known_error": "Seven anion vacancies' levels were 0.6 eV from measured ones on average; formation energies were 0.5 eV off for Schottky and Frenkel pairs, nearly all in halides, and a like calculation of neutral oxygen vacancies was 0.8 eV off."}, "notes": ["Charges from +2 to −4 were calculated, in a supercell of 48 atoms whose images lie 11.7 Å apart. There, at one mean-value k-point, away from Γ, VASP relaxed 19 defect structures with PBEsol, and then, with r²SCAN+rVV10, the best at each charge that the defect held. A relaxation stops, often at its first step in the second functional, once it is predicted to gain under 4 meV more in the first or 8 meV in the second, and that gain is counted. One that runs out of steps may have up to 50 meV left. The size correction (after Kumagai and Oba) uses a static permittivity of 8.6 to 8.7 by axis.", "The remaining notes are on the crystal's structure and ground state.", "The gap in r²SCAN+rVV10 is typically 20 to 30% too narrow, by our tests.", "With spin–orbit coupling a gap in r²SCAN+rVV10 is usually too narrow, so it needn't be nearer the real one than the gap without."], "caution": "Some of these results are doubtful; see the notes after them.", "structure": {"cell": {"a": 6.289, "c": 12.42}, "sites": [["Mg", "4a", 0, 0, 0], ["Zn", "4b", 0, 0, 0.5], ["Te", "8d", 0.2686, 0.25, 0.125]], "relaxed_in": "r²SCAN+rVV10", "starting_structure": "a calculated one from the Alexandria database"}, "values": {"host_band_gap_eV": 2.79, "stable_charges": [2, 0, -1, -2], "further_charges_may_be_stable": true, "transition_levels": [{"charges": "+2/0", "above_valence_band_eV": 1.3, "below_conduction_band_eV": 1.49}, {"charges": "0/-1", "above_valence_band_eV": 2.01, "below_conduction_band_eV": 0.78}, {"charges": "-1/-2", "above_valence_band_eV": 2.08, "below_conduction_band_eV": 0.71}], "formation_energy_with_fermi_level_at_valence_band_top_eV": {"+2": 0.19, "+1": 1.56, "0": 2.79, "-1": 4.81, "-2": 6.89, "-3": 10.17}, "formation_energy_with_fermi_level_in_mid_gap_eV": 2.79, "growth_for_these_energies": {"favours_the_defect": "most", "chemical_potentials_from_elements_at_0_K_eV": {"Te": -1.07}, "in_equilibrium_with": ["the phases into which the crystal would decompose, in its place", "elemental Zn", "solid ZnTe from the Materials Project"]}, "opposite_growth": {"chemical_potentials_from_elements_at_0_K_eV": {"Te": -0.09}, "in_equilibrium_with": ["the phases into which the crystal would decompose, in its place", "solid MgTe from the Materials Project", "solid MgTe₂ from the Materials Project"], "adds_to_formation_energy_eV": 0.98}, "unpaired_electrons": {"+2": 0, "0": 0, "-1": 1, "-2": 0}, "capture_of_a_carrier": {"charge_before": 2, "captures": "electron", "zero_phonon_line_eV": 1.42, "relaxation_energy_eV": 0.87, "mean_phonon_energy_meV": 9, "huang_rhys_factor": 94.9, "classical_barrier_to_nonradiative_capture_eV": 0.08, "emission_peak_if_radiative_eV": 0.54, "emission_width_at_300_K_eV": 0.5}}, "ground_state": {"method": "r²SCAN+rVV10", "program": "our DFT code", "energy_above_hull_meV_per_atom": 16, "magnetic_order": "none"}, "notes_on_the_results": {"notes": ["Aligned by the mean electrostatic potential, HSE06's valence-band top lies 0.27 eV below r²SCAN+rVV10's, and its conduction-band bottom 0.09 eV above r²SCAN+rVV10's, whose gap is 2.43 eV with the supercell's settings. These values leave out spin–orbit coupling, which narrows the ground state's gap by 0.26 eV. Unless it is said below, a deep level stays put while those edges move, so its depth changes by that edge's shift.", "The level (+2/0) takes more than one electron at once, but there the charge +1 lies 0.07 eV higher, so near that a negative U isn't shown.", "At a charge of +2, its 2 nearest Zn (at first 2.65 Å away) move about 0.65 Å outwards, and its 2 nearest Mg (at first 2.78 Å away) move about 0.65 Å outwards. At a charge of 0, its 2 nearest Zn (at first 2.65 Å away) move by 0.2 to 0.5 Å inwards, and its 2 nearest Mg (at first 2.78 Å away) move about 0.5 Å inwards. At a charge of −1, with one unpaired electron and 50% of the atoms' spin on two Zn, its 2 nearest Zn (at first 2.65 Å away) move by 0.4 to 0.7 Å inwards, and its 2 nearest Mg (at first 2.78 Å away) move about 0.7 Å inwards. At a charge of −2, one Zn atom nearby moves 1.1 Å towards the site, and then has 1 Mg at 2.72 Å and 3 Te at 2.84 to 3.25 Å, while one other Zn atom moves 1.0 Å towards the site.", "These energies put the crystal 16 meV per atom above its competing phases of other formulas, which is within the functional's error, so it is taken as level with them, which narrows the chemical potentials' range or fixes them.", "At a charge of +2 the defect can capture an electron from the conduction-band bottom, which frees 1.42 eV. The atoms then move, by 8.1 amu^½ Å in mass-weighted distance, and give 0.87 eV to phonons, so the emission peaks at 0.54 eV. Of that relaxation, 0.04 eV is the correction for the cell's size, mostly for the ions' polarisation beyond it. The motion and its forces are only those within the cell. By the forces that set off that motion, the phonons' mean energy is 9 meV, and so the Huang–Rhys factor is 95. That makes the band 0.21 eV wide at half its height in the cold, and 0.50 eV at 300 K. The two states' parabolas cross 0.08 eV up, which is the classical barrier to capture without light. Any error in HSE06's gap passes into these energies. This capture is at the level (+2/+1), 1.37 eV above the valence-band top and 1.42 eV below the conduction-band bottom. That isn't among the levels above, since the state at a charge of +1 misses being stable by 0.07 eV where it comes nearest. In that state, with one unpaired electron and 56% of the atoms' spin on two Mg and two Te, its 2 nearest Zn (at first 2.65 Å away) move about 0.6 Å outwards, and its 2 nearest Mg (at first 2.78 Å away) move about 0.25 Å inwards. Stiff modes rule the phonons' mean energy, so the Huang–Rhys factor is a lower bound. In our tests in GaN, this method's emission peaks were 0.15 to 0.9 eV too low.", "With the Fermi level at the valence-band top, the formation energy is 13.71 eV at a charge of −4. By these runs that charge is never stable, and in a larger cell the defect may not keep it.", "The size correction reaches 2.2 eV, so the energy at a charge of −3 is less sure. The charge −1 is stable by only 0.04 eV, which is within this method's error, so it may not be stable at all. Only the nearest neighbours are listed, so longer bonds may be left out. HSE06 often makes so wide a gap too narrow, by a few tenths of an eV or, in the widest, by over 2 eV, so levels may lie further from one edge or both than is given, and one just inside the true gap may be missed. The edges' error also passes into the formation energies of charged states, and of those with a shallow or localised carrier."]}, "run_times": {"this_property": ["Our DFT code, r²SCAN single point, 2 runs (8 atoms): 8 s (36 k-points) and 10 s (147 k-points) on 4 vCPUs (AMD EPYC).", "Our DFT code, r²SCAN single point with band energies, 3 runs (8 atoms): from 8 s (36 k-points, bands at 3 k-points) to 14 s (36 k-points, bands at 39 k-points) on 4 vCPUs (AMD EPYC), summing to 34 s.", "Our DFT code, HSE06 single point with band energies (8 atoms, 75 k-points, bands at 3 k-points): 77 s on 16 vCPUs (AMD EPYC).", "Our DFT code, r²SCAN DFPT Γ-point phonons, permittivity and Born charges with their ground state (8 atoms, 75 k-points, further k-points of its own for the field's response): 46 s on 16 vCPUs (AMD EPYC).", "pydefect, finite-size charge corrections, 24 runs: 2 s each on 4 vCPUs, summing to 48 s.", "Its runs, timed or not, include those on the perfect crystal, and any on an element, but not those behind its hull of competing phases."]}}